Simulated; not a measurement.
{"formula": "Y3MgFe", "space_group": "C2/m", "property": "magnetic ordering temperature, exchange couplings and magnons", "method": {"name": "r²SCAN linear response, with a classical Monte Carlo", "program": "The DFT code and UppASD 6.0.2"}, "notes": ["These values belong to the calculated collinear order, which may well not be the real one, and another order would have others.", "The spins are turned slightly, with all the electrons free to relax, and the energy is mapped on E = −Σ J e·e over pairs of unit vectors, so a positive J favours parallel spins.", "The response is on a k-mesh of 160 points, with 212 empty bands and a smearing of 0.1 eV.", "The Curie–Weiss temperature is much rougher than an ordering temperature, and can have the wrong sign where couplings compete.", "A coupling's neighbours are the number of such pairs that an atom of its first site has, on average.", "An element's sites are numbered as they come in the structure.", "The remaining notes are on the crystal's structure and ground state.", "r²SCAN puts the magnetic metals Cr, Fe and Co too low in energy beside many of their compounds, so one that has been made can seem unstable, most of all where that element is among its competing phases.", "r²SCAN can give a metal moments that are too large, or that the real one lacks, and can choose the wrong order."], "caution": "Some of these results are doubtful; see the notes after them.", "structure": {"cell": {"a": 16.6, "b": 3.622, "c": 9.081, "beta": 92.39}, "sites": [["Y", "4i", 0.0606, 0, 0.2372], ["Y", "4i", 0.2496, 0, 0.798], ["Y", "4i", 0.3981, 0, 0.4362], ["Mg", "4i", 0.4081, 0, 0.0662], ["Fe", "4i", 0.216, 0, 0.4402]], "relaxed_in": "r²SCAN", "starting_structure": "a calculated one from the Alexandria database"}, "values": {"neel_temperature_K": null, "mean_field_temperature_K": 1240, "curie_weiss_temperature_K": 1210, "model_keeps_the_order": true, "magnon_bandwidth_meV": 374, "fastest_magnon_speed_km_per_s": 14, "slowest_magnon_speed_km_per_s": 4.4, "mean_spins_within_spheres_μB": {"Fe": 2.49}, "chief_couplings": [{"pair": "Fe–Fe", "distance_Å": 2.37, "neighbours": 2, "spins": "parallel", "J_meV": 93.2}, {"pair": "Fe–Fe", "distance_Å": 3.62, "neighbours": 2, "spins": "parallel", "J_meV": 55.5}, {"pair": "Fe–Fe", "distance_Å": 5.65, "neighbours": 2, "spins": "parallel", "J_meV": 3.3}, {"pair": "Fe–Fe", "distance_Å": 7.3, "neighbours": 1, "spins": "parallel", "J_meV": 6.2}, {"pair": "Fe–Fe", "distance_Å": 8.15, "neighbours": 2, "spins": "parallel", "J_meV": 4.1}, {"pair": "Fe–Fe", "distance_Å": 8.32, "neighbours": 2, "spins": "opposed", "J_meV": -3.2}]}, "ground_state": {"method": "r²SCAN", "program": "dft", "energy_above_hull_meV_per_atom": 81, "magnetic_order": "antiferromagnetic"}, "notes_on_the_results": {"notes": ["With all its spins parallel, the crystal lies 24 meV per spin above this order in r²SCAN, which is far more than in the model. So its spins don't follow the model, and none of these values can be relied on.", "In this calculation it is a metal. The moments on Y2 (0.20 μB) and Y3 (0.11 μB) count as induced, and not as spins.", "All of one atom's couplings add up to: Fe +321 meV. In such a sum each counts as positive where it favours this order. The model fades them out between 7 and 14 Å, and each sum is of the faded ones, though the chief couplings are given whole. In the model, parallel spins lie 4.4 meV per spin above this order, with the structure held.", "In the model this order is stable against every small turn, so no spiral, canting or other order lies lower.", "In a classical Monte Carlo (UppASD) it orders at 422 K, against 1240 K in mean field. In two directions or three the order has next to no stiffness against a slow twist, since its couplings are weak there, or cancel. The Monte Carlo's figure then rests on what little holds the order together, and on the shape of the sample that was simulated, so it isn't given as a value. Whether and where the real crystal orders would also depend on quantum fluctuations and on the anisotropy, which is left out.", "The magnons are from linear spin-wave theory without anisotropy. The higher magnons would be broadened by the electrons' spin flips."]}, "run_times": {"this_property": ["r²SCAN single point (20 atoms, 40 k-points, spin-polarised, light settings): 33 s on 16 vCPUs (AMD EPYC).", "r²SCAN single point with exchange couplings (20 atoms, 160 k-points, spin-polarised): 53 min on 32 vCPUs (AMD EPYC).", "UppASD, classical Heisenberg Monte Carlo temperature scan with the model's ground state and spin waves (4 spins and 176 couplings per cell, supercells of some thousands of spins): 27 s on 16 vCPUs (AMD EPYC).", "Together these used 29 vCPU-hours."]}}